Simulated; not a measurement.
{"material": "amorphous SiO₂/largely crystalline HfO₂ with an oxide layer of 50% Ge and 50% Tl", "family": "dipole layers between amorphous silica and largely crystalline hafnia", "design": {"dopant": "Tl", "codopant": "Ge", "share": 50}, "added_cations_1e14_per_cm2": {"Ge": 3.63, "Tl": 3.63}, "method": "Learned potentials made this structure. NEP89 quenched the two films, and PET-MAD relaxed them, and then, with every mass set to 25 u, melted the middle of the stack at 5000 K, held it at 3200 K for 4.5 ps, cooled it to 1400 K in 9 ps and then to 100 K, and relaxed it. r²SCAN at 500 eV (PAW, Γ point, dipole correction) then relaxed it for up to 12 steps, towards 0.12 eV/Å. Atoms tagged 0 stayed where the potentials put them, and those tagged 2 moved as one body. The undoped stacks' and crystalline oxides' values were calculated beforehand in the DFT code, with the same PAW files. A threshold shift is the vacuum step of a blank, which is the same stack with a layer of HfO₂, less this stack's.", "check_against_measurements": "This method missed its check: for six elements, differences between mean shifts were 0.32 V off, where 0.25 was allowed and predicting no change gives 0.44. That supports a large change's direction, and not its size. The other quantities are unchecked. No measured shift was compared for Ge. No measured shift was compared for Tl.", "limits": "There is no silicon channel, gate metal or fixed charge, and the layer was put at the interface by hand. The potentials have no explicit long-range electrostatics. PET-MAD's energies favour large dipoles more than r²SCAN's do, so it probably exaggerates differences between layers. The slab's free faces can set its gap. The melt's height is fixed by an assumed volume for each oxide, which the added thickness mostly repeats.", "note": "This is one small glass. Its step scatters from glass to glass by 0.6 to 1.2 V, depending on the layer, so only the mean of many is a prediction. A state's shares are as the DFT code divides it among the atoms, and another division would give other shares.", "zero_of_the_shifts": "The blank only adds HfO₂ to HfO₂, which should shift nothing, yet its vacuum step lies 0.26 ± 0.05 V from that of the stack with no layer, for an unknown cause. So the zero of these shifts is unsure by about that much, and those from the blank were mostly more negative than the measured ones.", "threshold_shift_of_all_cells_V": {"mean": -0.809, "standard_error": 0.084, "cells": 128, "mean_from_the_stack_with_no_layer": -0.544}, "r2SCAN": {"vacuum_step_hafnia_less_silica_eV": -1.624, "slab_gap_eV": 2.56, "highest_filled_state_shares": {"O": 0.68, "Si": 0.04, "Hf": 0.0, "Ge": 0.0, "Tl": 0.28}, "lowest_empty_state_shares": {"O": 0.39, "Si": 0.01, "Hf": 0.23, "Ge": 0.05, "Tl": 0.33}, "threshold_shift_V": 0.347, "largest_force_left_eV_per_angstrom": 1.18, "dopants": {"Ge": {"effective_coordination_number": 4.14, "oxygen_bond_angstrom": 1.776, "share_of_its_oxygens_on_Si": 0.24, "share_of_its_oxygens_on_Hf": 0.76}, "Tl": {"effective_coordination_number": 3.85, "oxygen_bond_angstrom": 2.621, "share_of_its_oxygens_on_Si": 0.56, "share_of_its_oxygens_on_Hf": 0.56}}, "Si_O_Si_bridges": 40, "oxygens_on_one_Si": 16, "O_O_bonds": 0}, "structure_from_the_learned_potentials": {"cell_angstrom": [10.5, 10.5, 29.0], "elements": "O O O O O O Si O Si Si Si O O O O O Si Si Si O O O O O O Si Si Si O O O Si O O O O Si O O O O Si O O O O Si Si O O Si Si O O Si O O O O O Si Si Si Si O O O Si O O O Si O O Hf O O Hf Hf Hf O O O Hf O O O O Hf O O O Hf O O Hf O O O O Hf O Hf O O Hf O O O O O O Hf Hf Hf O Hf Hf O O O Hf Hf O Hf O O O Hf O Hf O O O O O O O O Hf Hf O O Hf O O O Ge Tl O O O Ge Tl O O O O Tl Ge Tl Ge", "tags": "010001100100101110101101100111011110100001101111011100001100000110101010222211121121122122122121222111221222211122111111122211121211212121222211111111111111111111", "positions_angstrom": [[2.609, 7.785, 8.199], [6.794, 4.292, 12.737], [5.663, 5.964, 8.416], [4.306, 8.141, 6.251], [8.296, 1.01, 6.088], [6.372, 6.946, 12.414], [6.507, 0.613, 12.104], [8.242, 5.737, 7.411], [5.286, 4.387, 8.35], [10.005, 5.002, 13.166], [10.488, 8.053, 6.365], [6.395, 3.799, 7.341], [7.997, 0.855, 16.389], [2.153, 3.563, 5.631], [4.982, 4.025, 9.932], [1.876, 9.501, 9.79], [1.079, 5.643, 10.725], [8.825, 5.439, 5.925], [1.312, 8.132, 9.068], [3.838, 4.085, 7.688], [4.102, 0.633, 9.991], [2.453, 5.034, 10.145], [0.274, 1.742, 5.921], [7.846, 1.443, 12.523], [4.475, 8.093, 13.544], [6.728, 1.001, 6.418], [0.624, 3.317, 6.165], [3.22, 9.883, 10.659], [7.712, 6.923, 9.672], [9.468, 0.24, 10.676], [6.477, 1.127, 8.046], [5.541, 0.354, 9.199], [0.836, 5.506, 12.358], [6.526, 0.243, 10.509], [3.355, 3.51, 11.981], [6.797, 8.0, 7.435], [10.453, 3.485, 9.179], [1.538, 8.068, 5.847], [9.853, 0.628, 8.116], [2.889, 5.972, 6.176], [6.051, 10.086, 5.994], [4.804, 7.43, 12.077], [0.715, 2.189, 9.876], [4.785, 4.361, 5.271], [2.68, 0.046, 12.038], [10.384, 4.866, 9.996], [8.906, 10.098, 16.705], [9.813, 1.291, 9.577], [9.567, 6.902, 5.627], [8.993, 2.731, 9.247], [5.567, 9.138, 14.199], [7.182, 5.807, 13.259], [9.976, 4.324, 5.595], [4.895, 9.647, 8.316], [7.15, 6.618, 8.228], [6.222, 2.207, 5.434], [4.137, 6.002, 11.75], [1.001, 7.211, 10.368], [7.487, 4.775, 5.162], [0.604, 3.731, 7.72], [3.409, 4.463, 6.154], [5.507, 8.925, 6.997], [6.265, 3.812, 5.72], [3.818, 4.611, 10.931], [4.231, 8.567, 11.014], [0.049, 7.833, 8.017], [9.568, 3.513, 12.667], [2.859, 7.511, 6.616], [8.766, 6.028, 12.868], [9.984, 9.557, 6.016], [6.466, 9.74, 12.991], [9.77, 0.587, 6.509], [8.876, 3.564, 21.824], [1.883, 8.815, 21.831], [7.126, 10.228, 22.309], [3.626, 1.169, 23.838], [0.018, 4.49, 20.266], [0.971, 8.957, 16.631], [1.857, 4.1, 19.542], [5.378, 2.316, 23.412], [9.744, 7.437, 19.385], [2.762, 4.143, 17.547], [3.631, 8.86, 23.789], [6.737, 7.492, 16.992], [9.964, 4.604, 17.826], [1.879, 6.093, 22.021], [7.129, 6.419, 23.833], [1.436, 6.085, 18.947], [7.128, 4.978, 22.308], [1.878, 3.565, 21.827], [8.029, 3.108, 14.94], [5.381, 3.562, 21.825], [3.627, 10.228, 22.312], [0.502, 7.072, 16.672], [8.878, 8.813, 21.827], [8.683, 3.834, 19.491], [0.129, 6.419, 23.836], [5.376, 0.841, 22.024], [7.128, 1.17, 23.834], [5.254, 2.832, 16.714], [8.538, 4.689, 16.047], [1.573, 2.219, 19.107], [8.877, 2.316, 23.409], [3.629, 3.61, 23.783], [3.659, 4.906, 20.153], [1.88, 7.564, 23.413], [1.878, 0.842, 22.023], [0.127, 1.17, 23.836], [3.63, 6.417, 23.834], [2.621, 8.605, 15.628], [9.832, 9.498, 15.534], [4.016, 7.562, 19.914], [0.128, 10.23, 22.312], [3.628, 4.978, 22.307], [8.994, 9.261, 19.588], [6.509, 8.404, 15.272], [5.346, 9.449, 19.45], [6.891, 1.878, 17.658], [5.258, 5.648, 17.674], [7.101, 4.976, 20.151], [10.224, 4.983, 14.781], [5.379, 7.565, 23.409], [1.878, 2.316, 23.411], [0.127, 8.861, 23.787], [5.395, 6.026, 19.738], [6.431, 7.6, 19.065], [5.313, 1.516, 12.647], [8.878, 0.84, 22.021], [2.105, 7.58, 20.053], [5.376, 8.813, 21.824], [3.389, 1.76, 12.825], [7.194, 9.916, 20.203], [5.379, 6.09, 22.019], [8.195, 1.982, 19.218], [7.126, 8.861, 23.784], [2.622, 2.097, 14.503], [7.128, 3.612, 23.785], [8.436, 6.484, 17.161], [0.125, 3.612, 23.782], [0.128, 4.98, 22.309], [8.879, 7.565, 23.412], [8.879, 6.092, 22.021], [0.174, 10.185, 20.259], [1.826, 0.314, 19.191], [4.728, 10.302, 15.022], [7.978, 9.057, 17.605], [3.5, 10.229, 20.135], [7.943, 3.028, 13.208], [0.858, 2.332, 15.87], [4.85, 8.78, 17.47], [10.094, 10.247, 17.878], [7.573, 3.848, 17.641], [3.798, 9.7, 16.386], [2.302, 5.874, 14.905], [2.524, 0.181, 17.187], [1.678, 8.752, 18.583], [7.142, 5.791, 14.922], [5.587, 0.644, 18.455], [8.747, 8.235, 11.134], [10.233, 6.346, 18.073], [10.47, 0.263, 12.76], [4.416, 4.164, 17.25]]}, "structure_after_r2SCAN": {"cell_angstrom": [10.5, 10.5, 29.0], "elements": "O O O O O O Si O Si Si Si O O O O O Si Si Si O O O O O O Si Si Si O O O Si O O O O Si O O O O Si O O O O Si Si O O Si Si O O Si O O O O O Si Si Si Si O O O Si O O O Si O O Hf O O Hf Hf Hf O O O Hf O O O O Hf O O O Hf O O Hf O O O O Hf O Hf O O Hf O O O O O O Hf Hf Hf O Hf Hf O O O Hf Hf O Hf O O O Hf O Hf O O O O O O O O Hf Hf O O Hf O O O Ge Tl O O O Ge Tl O O O O Tl Ge Tl Ge", "tags": "010001100100101110101101100111011110100001101111011100001100000110101010222211121121122122122121222111221222211122111111122211121211212121222211111111111111111111", "positions_angstrom": [[2.609, 7.785, 8.199], [6.685, 4.392, 12.432], [5.663, 5.964, 8.416], [4.306, 8.141, 6.251], [8.296, 1.01, 6.088], [6.361, 7.016, 12.26], [6.549, 0.599, 11.942], [8.242, 5.737, 7.411], [5.286, 4.387, 8.35], [9.891, 4.937, 13.08], [10.488, 8.053, 6.365], [6.395, 3.799, 7.341], [7.983, 0.466, 16.047], [2.153, 3.563, 5.631], [4.964, 4.001, 9.927], [1.892, 9.54, 9.852], [1.032, 5.646, 10.685], [8.825, 5.439, 5.925], [1.324, 8.178, 9.069], [3.838, 4.085, 7.688], [4.079, 0.742, 9.904], [2.385, 4.915, 10.203], [0.274, 1.742, 5.921], [7.883, 1.481, 12.13], [4.488, 8.068, 13.443], [6.728, 1.001, 6.418], [0.624, 3.317, 6.165], [3.225, 10.042, 10.683], [7.718, 6.93, 9.662], [9.596, 0.192, 10.645], [6.477, 1.127, 8.046], [5.506, 0.372, 9.139], [0.729, 5.525, 12.319], [6.486, 0.133, 10.406], [3.459, 3.581, 12.11], [6.797, 8.0, 7.435], [10.427, 3.5, 9.164], [1.538, 8.068, 5.847], [9.853, 0.628, 8.116], [2.889, 5.972, 6.176], [6.051, 10.086, 5.994], [4.793, 7.502, 11.948], [0.72, 2.23, 9.879], [4.785, 4.361, 5.271], [2.846, 0.3, 12.103], [10.337, 4.911, 9.926], [8.8, 9.622, 16.301], [9.85, 1.293, 9.563], [9.567, 6.902, 5.627], [8.987, 2.711, 9.257], [5.592, 9.122, 14.061], [7.06, 5.832, 13.124], [9.976, 4.324, 5.595], [4.895, 9.647, 8.316], [7.15, 6.618, 8.228], [6.222, 2.207, 5.434], [4.12, 6.085, 11.575], [1.059, 7.212, 10.348], [7.487, 4.775, 5.162], [0.604, 3.731, 7.72], [3.409, 4.463, 6.154], [5.507, 8.925, 6.997], [6.265, 3.812, 5.72], [3.814, 4.612, 10.908], [4.222, 8.71, 10.987], [0.049, 7.833, 8.017], [9.405, 3.602, 12.302], [2.859, 7.511, 6.616], [8.681, 6.033, 12.995], [9.984, 9.557, 6.016], [6.454, 9.81, 12.887], [9.77, 0.587, 6.509], [8.688, 2.935, 21.406], [1.696, 8.186, 21.413], [6.939, 9.599, 21.891], [3.439, 0.54, 23.42], [-0.176, 3.967, 19.849], [0.845, 8.497, 16.219], [1.668, 3.482, 19.152], [5.19, 1.686, 22.994], [9.761, 6.914, 19.016], [2.492, 3.326, 17.27], [3.444, 8.231, 23.371], [6.645, 7.062, 16.48], [9.823, 4.064, 17.414], [1.692, 5.464, 21.603], [6.942, 5.79, 23.416], [1.323, 5.483, 18.486], [6.94, 4.349, 21.89], [1.691, 2.936, 21.409], [7.747, 2.932, 14.508], [5.194, 2.933, 21.407], [3.44, 9.598, 21.895], [0.434, 6.615, 16.295], [8.69, 8.184, 21.41], [8.496, 3.241, 19.128], [-0.058, 5.79, 23.418], [5.189, 0.212, 21.606], [6.941, 0.541, 23.416], [5.128, 2.092, 16.472], [8.377, 4.241, 15.842], [1.169, 1.615, 18.817], [8.69, 1.687, 22.991], [3.442, 2.981, 23.365], [3.471, 4.233, 19.761], [1.693, 6.935, 22.996], [1.691, 0.213, 21.605], [-0.06, 0.541, 23.418], [3.443, 5.788, 23.416], [2.505, 8.438, 15.199], [9.708, 9.0, 15.117], [3.824, 6.888, 19.466], [-0.059, 9.6, 21.894], [3.441, 4.349, 21.89], [8.841, 8.686, 19.173], [6.618, 8.375, 15.011], [5.176, 8.703, 19.065], [6.699, 1.239, 17.352], [4.857, 4.844, 17.158], [6.89, 4.348, 19.728], [10.126, 4.586, 14.628], [5.192, 6.936, 22.992], [1.691, 1.686, 22.994], [-0.06, 8.232, 23.369], [5.151, 5.284, 19.121], [6.21, 6.902, 18.525], [5.447, 1.639, 12.501], [8.691, 0.21, 21.603], [1.905, 7.01, 19.597], [5.189, 8.184, 21.407], [3.644, 1.917, 13.061], [7.005, 9.219, 19.804], [5.192, 5.461, 21.601], [7.963, 1.387, 18.926], [6.938, 8.232, 23.366], [3.315, 3.023, 14.806], [6.941, 2.983, 23.368], [8.376, 6.036, 16.836], [-0.062, 2.983, 23.365], [-0.059, 4.351, 21.891], [8.692, 6.936, 22.994], [8.692, 5.463, 21.604], [0.011, 9.56, 19.858], [1.669, -0.241, 18.877], [4.651, 10.211, 14.87], [7.905, 8.577, 17.24], [3.351, 9.588, 19.751], [7.796, 3.069, 12.797], [0.985, 1.866, 15.893], [4.687, 8.144, 16.974], [10.017, 9.746, 17.458], [7.436, 3.258, 17.286], [3.718, 9.355, 16.128], [2.488, 5.648, 14.49], [2.477, -0.161, 16.942], [1.597, 8.241, 18.139], [6.799, 5.704, 14.774], [5.441, -0.132, 18.018], [8.807, 8.213, 11.13], [10.144, 5.827, 17.66], [10.516, 0.649, 12.651], [4.037, 3.399, 16.473]]}, "run_times": ["melt and quench of 2 cells with the learned potential PET-MAD, 64 runs (162 atoms): 2,270 to 5,699 s each on 4 vCPUs (AMD EPYC, Intel Xeon).", "r²SCAN relaxation, 128 runs (162 atoms): 89 to 699 s each on 16 vCPUs (AMD EPYC, Intel Xeon).", "HSE06 single point, 4 runs (162 atoms): 408 to 1,136 s each on 16 vCPUs (AMD EPYC, Intel Xeon)."]}